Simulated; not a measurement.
{"formula": "Co4PdS8", "space_group": "C2/m", "property": "magnetic ground state among collinear orders", "method": {"name": "r²SCAN", "program": "dft", "known_error": "On metals of V to Ni other than oxides and halides in our tests, it told rightly whether a magnet has a net moment or is an antiferromagnet in 82 of 96, made strong magnets' net moments 14% too large on average, and gave moments to 13 of 22 that have no magnetic order. Its competing phases and elements may have used any of our builds. Put on one zero, their energies agreed within 0.13 meV per atom in nine of ten, but about one magnetic run in fifty ended in another state."}, "structure": {"cell": {"a": 10.799, "b": 6.652, "c": 7.8, "beta": 132.51}, "sites": [["Co", "4g", 0, 0.269, 0], ["Co", "4i", 0.272, 0, 0.5099], ["Pd", "2c", 0, 0, 0.5], ["S", "4i", 0.011, 0, 0.8234], ["S", "4i", 0.4656, 0, 0.166], ["S", "8j", 0.226, 0.2416, 0.6702]], "relaxed_in": "r²SCAN", "starting_structure": "a calculated one from the Alexandria database"}, "values": {"magnetic_order": "none", "kind_of_order_is_decided_in_this_method": true, "net_moment_μB_per_formula_unit": 0.0}, "ground_state": {"method": "r²SCAN", "program": "dft", "energy_above_hull_meV_per_atom": 70}, "notes_on_the_results": {"notes": ["No lower state came from starting with parallel or opposed spins."]}}